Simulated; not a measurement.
{"subject": "GaAs with S on 1.56% of the As sites (3.4×10²⁰ cm⁻³)", "series": ["Dopants on 1.56% of the As sites of GaAs (3.4×10²⁰ cm⁻³)", "S on As in GaAs"], "host": {"name": "GaAs", "space_group": "F-43m", "conventional_vectors_ang": {"a": [5.668, 0.0, 0.0], "b": [0.0, 5.668, 0.0], "c": [0.0, 0.0, 5.668]}, "about": "Its lattice was relaxed beforehand in our DFT code, with r²SCAN.", "conduction_edge_at": "Γ", "valence_edge_at": "Γ"}, "cell": {"about": "One neutral dopant in a periodic cell with the undoped lattice, so the dopants form an ordered array, all of them substitutional, with no pairs, clusters or compensating defects. It doesn't show whether so much can be dissolved, or how much of it would be active in a real sample. In particular, one neutral dopant can't form a negative DX centre by taking another's electron.", "formula": "Ga64As63S", "nearest_dopants_apart_ang": 16.0, "vectors_ang": [[0.0, 11.336, 11.336], [11.336, 0.0, 11.336], [11.336, 11.336, 0.0]]}, "structure": {"method": "r²SCAN in VASP 6.6.1 (our patched build), on a k-mesh of 3×3×3, through Γ, with our own optimiser. PBEsol first relaxed 6 starts with no symmetry in a cell of 64 atoms: the dopant on its site, with its neighbours moved out or in, with a bond broken in either of two ways, and shaken. r²SCAN then relaxed the lowest few there, each with the symmetry that it nearly had, and the best once more with no symmetry and a bond stretched. The lowest, and up to three others that might be lower at this concentration, were then relaxed in this cell. A form with less symmetry is taken only if it's lower by about 0.03 eV. In r²SCAN, a dopant whose valence differs from the replaced atom's began with a moment, and unless one is given lost it, or was lower without it. A hybrid's own relaxation, which wasn't run, might trap a carrier that this leaves free.", "site": "As site, beside 4 Ga", "point_group": "-43m", "keeps_the_site's_symmetry": true, "dopant's_move_ang": 0.0, "bonds_ang": ["Ga 2.480", "Ga 2.480", "Ga 2.480", "Ga 2.480"], "the_replaced_atom's_bonds_ang": ["Ga 2.454", "Ga 2.454", "Ga 2.454", "Ga 2.454"], "atoms_near_the_dopant_ang": ["S 0.000 0.000 0.000", "Ga 1.432 1.432 -1.432", "Ga -1.432 -1.432 -1.432", "Ga 1.432 -1.432 1.432", "Ga -1.432 1.432 1.432", "As 2.827 2.827 0.013", "As -2.827 -2.827 0.013", "As 2.827 0.013 2.827", "As -0.013 -2.827 2.827", "As -2.827 0.013 -2.827", "As -0.013 2.827 -2.827", "As 0.013 2.827 2.827", "As -2.827 -0.013 2.827", "As -2.827 2.827 -0.013", "As 0.013 -2.827 -2.827", "As 2.827 -0.013 -2.827", "As 2.827 -2.827 -0.013"]}, "lattice_strain": {"no_result": "It's left out, as this cell's k-mesh is too coarse. "}, "bands": {"method": "Each method is a self-consistent run in VASP 6.6.1 (our patched build) on the structure above, with a Gaussian smearing of 0.08 eV and no spin–orbit coupling. Our own script unfolds its orbitals by projecting them on the host's Bloch states. A doped cell's band edge is where most of the weight of the host's edge state has gone, so the dopant's own states may lie in the gap beyond it. Where the dopant splits degenerate states, an edge or valley is the mean of those that fold onto one k-point of the cell. Changes are from the same cell with no dopant, and an edge's own shift is against the mean potential at the cores of the host's atoms beyond the dopant's neighbours. A share on an atom is that of the weight within all the atoms' spheres. Carriers count as free where over half of their orbital (or 35%, if that gives a whole number of them) lies on the host's few states nearest the edge, or nearly all on its nearest dozen, and the edge itself holds some. Two filled orbitals that share one such state evenly count as one. The plane waves reach 430 eV, with the PAW files As_GW, Ga_d_GW and S_GW. The undoped host's Fermi surface for that many carriers comes from fine k-meshes of its primitive cell, in the same method, at 0 K, and gives the rigid bands' values. The unfolded band's shift and slope at 4 pairs of k-points then give the values with the dopant, and those with the same carriers in a uniform background in its place. Those points lie away from the array's Bragg planes, on HSE06's surface for the nearest of 0.5, 1, 2 or 3 carriers in the cell. An ordered array also slows an orbital just by mixing in the host's states that it folds nearby, as a random alloy wouldn't. So the slope is divided by that which the same mixture of up to 14 of the nearest would have in the rigid bands. The Fermi level and the edges keep the array's repulsion between those states, except among nearly level ones, whose mean is taken. The optical mass is ne²/ε₀ωp², with ωp unscreened, so a measured plasma edge lies lower by about √ε∞. It has no enhancement by phonons. None of these functionals has the carriers' dynamical screening, which narrows a real doped crystal's gap, and only the hybrid has part of their exchange. The absorption edge is the lowest vertical transition that the carriers don't block, whether or not it's allowed, with no excitons or band tails. The band that holds no carriers is taken to shift as its edge does. The array folds host states near the conduction edge onto each other, and the dopant's self-consistent potential mixes them. The scattering potential is the root-mean-square matrix element between those that first become nearly level, about 0.43 eV from the edge and 0.96 Å⁻¹ apart, times the cell's volume. Where a second band is nearly level at the same wavevector, the mean includes the element with it too, which may be zero by symmetry. In the Born approximation the rate of scattering between them goes as its square. It isn't a mobility, and says nothing of scattering between other states. It's left out where the dopant mixes them strongly with further levels.", "known_error": "The masses missed our check against measured plasma energies: for 10 pairs of host and dopant, HSE06's median error was 32%, and the meta-GGAs' 19 to 34%. In HSE06, Mo in In₂O₃ got no mass, and counts as a miss. P in Ge was within 1%, Sn in In₂O₃ about 10% too light, C in GaAs 45% too heavy, and Nb in SrTiO₃ 65% too light. Two labs' masses for Al in ZnO themselves differ by a factor of 1.8. The rise of the absorption edge, or of the Fermi level over the valence edge, missed our check: for 10 donors in oxides and GaN, HSE06's was always above the measured one, by a median of 0.24 eV, or 82%, and the meta-GGAs' by 0.23 to 0.29 eV. It had the right order in 39 of the 41 pairs of one lab's samples that differ by over 0.05 eV. The gap's narrowing by carriers missed our check: for Si in β-Ga₂O₃ and Zn in GaAs, HSE06 gave only about 12% of that inferred from measurements, and the meta-GGAs about 5%. In our tests on F in ZnO and Al in Si, a cutoff of 620 eV with finer grids moved the meta-GGAs' change of gap, Fermi level and mass by at most 1%. For Al in 54 atoms of Si, a finer k-mesh moved HSE06's by 3%, 1% and under 1%. The array's shape matters. For 147 dopants in two shapes of cell, scaled to one concentration, r²SCAN's change of gap differed by a median of 0.012 eV (28% of it), and for one in ten by over 0.04 eV, or more than its own size. Between two shapes of cell, for 120 donors and acceptors in r²SCAN, the dopant's effect on the Fermi level differed by a median of 0.006 eV (2% of its depth), and for one in ten by over 0.04 eV (9%). Its effect on the mass differed by under 4% of the mass for nine in ten. ", "r²SCAN, a meta-GGA": {"k_mesh": "3×3×3, through Γ", "spin": "It was run without spin.", "outcome": "Each dopant gives 1 free electron to the host's conduction band, or 3.4×10²⁰ cm⁻³.", "gap_change_eV": -0.064, "conduction_edge": {"shift_eV": -0.1, "weight_kept_percent": 89, "on_the_dopant_percent": 2.2, "split_between": [{"shift_eV": -0.1, "weight_percent": 89}, {"shift_eV": 0.275, "weight_percent": 9}]}, "valence_edge": {"shift_eV": -0.036, "weight_kept_percent": 98, "on_the_dopant_percent": 0.5}, "next_valleys": [{"band": "conduction", "at": "L", "from_the_edge_when_undoped_eV": 0.41, "change_eV": 0.053}], "free_electrons": {"with_the_dopant": {"fermi_level_above_the_conduction_edge_eV": 0.679, "fermi_level_above_the_valence_edge_eV": 1.541, "absorption_edge's_rise_eV": 0.642, "optical_mass_in_electron_masses": 0.178, "unscreened_plasma_energy_eV": 1.63}, "undoped_in_a_uniform_background": {"gap_change_eV": -0.002, "fermi_level_above_the_conduction_edge_eV": 0.623, "absorption_edge's_rise_eV": 0.647, "optical_mass_in_electron_masses": 0.175, "unscreened_plasma_energy_eV": 1.65}, "undoped_with_rigid_bands": {"fermi_level_above_the_conduction_edge_eV": 0.624, "absorption_edge's_rise_eV": 0.651, "optical_mass_in_electron_masses": 0.175, "unscreened_plasma_energy_eV": 1.64, "states_at_the_fermi_level_per_eV_cm3": 2.4e+21}, "rigid_bands'_change_with_spin_orbit_coupling": {"fermi_level's_depth_eV": -0.001, "optical_mass_percent": 1}}, "band_at_the_fermi_surface": {"slope_over_the_undoped_band's": 0.98, "at_each_pair_of_k_points": [0.98, 0.98, 0.97, 0.99], "with_only_the_seven_nearest_put_down_to_the_array": 0.98, "with_the_array's_own_slowing": 0.98, "weight_kept_percent": 98, "on_the_dopant_percent": 4.1, "mostly_in_its_shell": "s", "on_the_replaced_atom_when_undoped_percent": 0.6}, "scattering_potential_for_electrons_eV_ang3": 160.0, "notes": ["The dopant's effect on the Fermi level's depth is uncertain, as another method's note shows."]}, "TASK, a meta-GGA made for band gaps": {"k_mesh": "3×3×3, through Γ", "spin": "It was run without spin.", "outcome": "Each dopant gives 1 free electron to the host's conduction band, or 3.4×10²⁰ cm⁻³.", "gap_change_eV": -0.075, "conduction_edge": {"shift_eV": -0.112, "weight_kept_percent": 85, "on_the_dopant_percent": 2.6, "split_between": [{"shift_eV": -0.112, "weight_percent": 85}, {"shift_eV": 0.21, "weight_percent": 13}]}, "valence_edge": {"shift_eV": -0.036, "weight_kept_percent": 98, "on_the_dopant_percent": 0.5}, "next_valleys": [{"band": "conduction", "at": "L", "from_the_edge_when_undoped_eV": 0.338, "change_eV": 0.062}], "free_electrons": {"with_the_dopant": {"fermi_level_above_the_conduction_edge_eV": 0.601, "fermi_level_above_the_valence_edge_eV": 2.069, "absorption_edge's_rise_eV": 0.557, "optical_mass_in_electron_masses": 0.189, "unscreened_plasma_energy_eV": 1.58}, "undoped_in_a_uniform_background": {"gap_change_eV": -0.006, "fermi_level_above_the_conduction_edge_eV": 0.538, "absorption_edge's_rise_eV": 0.563, "optical_mass_in_electron_masses": 0.187, "unscreened_plasma_energy_eV": 1.59}, "undoped_with_rigid_bands": {"fermi_level_above_the_conduction_edge_eV": 0.539, "absorption_edge's_rise_eV": 0.571, "optical_mass_in_electron_masses": 0.188, "unscreened_plasma_energy_eV": 1.59, "states_at_the_fermi_level_per_eV_cm3": 2.5e+21}}, "band_at_the_fermi_surface": {"slope_over_the_undoped_band's": 0.99, "at_each_pair_of_k_points": [0.98, 1.0, 1.01, 0.99], "with_only_the_seven_nearest_put_down_to_the_array": 0.99, "with_the_array's_own_slowing": 0.99, "weight_kept_percent": 97, "on_the_dopant_percent": 3.8, "mostly_in_its_shell": "s", "on_the_replaced_atom_when_undoped_percent": 0.6}, "scattering_potential_for_electrons_eV_ang3": 160.0, "notes": ["The dopant's effect on the Fermi level's depth is uncertain. Against the uniform background it's +0.06 eV by the sampled k-points, but +0.03 eV by the two cells' own k-meshes, of a depth of 0.60 eV."]}, "LAK, a meta-GGA made for gaps and bonding": {"k_mesh": "3×3×3, through Γ", "spin": "It was run without spin.", "outcome": "Each dopant gives 1 free electron to the host's conduction band, or 3.4×10²⁰ cm⁻³.", "gap_change_eV": -0.1, "conduction_edge": {"shift_eV": -0.135, "weight_kept_percent": 76, "on_the_dopant_percent": 3.3, "split_between": [{"shift_eV": -0.135, "weight_percent": 76}, {"shift_eV": 0.148, "weight_percent": 21}]}, "valence_edge": {"shift_eV": -0.035, "weight_kept_percent": 98, "on_the_dopant_percent": 0.5}, "next_valleys": [{"band": "conduction", "at": "L", "from_the_edge_when_undoped_eV": 0.271, "change_eV": 0.092}], "free_electrons": {"with_the_dopant": {"fermi_level_above_the_conduction_edge_eV": 0.57, "fermi_level_above_the_valence_edge_eV": 1.886, "absorption_edge's_rise_eV": 0.494, "optical_mass_in_electron_masses": 0.192, "unscreened_plasma_energy_eV": 1.57}, "undoped_in_a_uniform_background": {"gap_change_eV": -0.004, "fermi_level_above_the_conduction_edge_eV": 0.479, "absorption_edge's_rise_eV": 0.499, "optical_mass_in_electron_masses": 0.189, "unscreened_plasma_energy_eV": 1.58}, "undoped_with_rigid_bands": {"fermi_level_above_the_conduction_edge_eV": 0.479, "absorption_edge's_rise_eV": 0.503, "optical_mass_in_electron_masses": 0.189, "unscreened_plasma_energy_eV": 1.58, "states_at_the_fermi_level_per_eV_cm3": 2.5e+21}}, "band_at_the_fermi_surface": {"slope_over_the_undoped_band's": 0.99, "at_each_pair_of_k_points": [0.99, 0.98, 0.98, 0.99], "with_only_the_seven_nearest_put_down_to_the_array": 0.99, "with_the_array's_own_slowing": 0.99, "weight_kept_percent": 98, "on_the_dopant_percent": 4.2, "mostly_in_its_shell": "s", "on_the_replaced_atom_when_undoped_percent": 0.6}, "scattering_potential_for_electrons_eV_ang3": 170.0, "notes": ["The dopant's effect on the Fermi level's depth is uncertain. Against the uniform background it's +0.09 eV by the sampled k-points, but +0.06 eV by the two cells' own k-meshes, of a depth of 0.57 eV."]}, "no_result": {"HSE06": "It wasn't run in this cell."}, "agreement": "The methods agree on the number of free carriers. At the undoped lattice the gap narrows in r²SCAN, TASK and LAK. Against the rigid bands', the optical mass changes by no more than 8% in r²SCAN, TASK and LAK."}, "run_times": ["PBEsol relaxation of a doped cell in VASP, 6 runs (64 atoms): 220 to 446 s each on 8 vCPUs (AMD EPYC, Intel Xeon).", "r²SCAN relaxation of a doped cell in VASP, 4 runs (64 to 128 atoms): 1,151 to 5,419 s each on 32 vCPUs (AMD EPYC).", "r²SCAN bands of the doped cell in VASP (128 atoms): 3,871 s on 32 vCPUs (AMD EPYC).", "r²SCAN bands of the undoped cell in VASP (128 atoms): 3,334 s on 32 vCPUs (Intel Xeon).", "r²SCAN bands of the undoped cell with carriers in a uniform background in VASP (128 atoms): 3,228 s on 32 vCPUs (AMD EPYC).", "TASK bands of the doped cell in VASP (128 atoms): 5,376 s on 32 vCPUs (AMD EPYC).", "TASK bands of the undoped cell in VASP (128 atoms): 2,604 s on 32 vCPUs (AMD EPYC).", "TASK bands of the undoped cell with carriers in a uniform background in VASP (128 atoms): 4,359 s on 32 vCPUs (AMD EPYC).", "LAK bands of the doped cell in VASP (128 atoms): 4,546 s on 32 vCPUs (AMD EPYC).", "LAK bands of the undoped cell in VASP (128 atoms): 3,151 s on 32 vCPUs (AMD EPYC).", "LAK bands of the undoped cell with carriers in a uniform background in VASP (128 atoms): 3,075 s on 32 vCPUs (AMD EPYC).", "r²SCAN stress of the doped cell in VASP (128 atoms): 3,733 s on 32 vCPUs (AMD EPYC).", "r²SCAN stress of the undoped cell in VASP (128 atoms): 3,345 s on 32 vCPUs (AMD EPYC)."]}